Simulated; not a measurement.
{"material": "amorphous Zn₄₀In₃₄Sn₂₆ oxide", "nominal_atomic_percent": {"In": 13.99, "O": 58.85, "Sn": 10.7, "Zn": 16.46}, "how_its_cells_were_made": "The learned potential PET-MAD-S 1.6 cooled 6 melts of about 100 atoms (starting temperature 3300 to 4000 K) at 73 to 88 K/ps, with its pressure corrected to DFT's, to 45% of their starting temperature, and then to 300 K in a few ps. VASP, in r²SCAN+rVV10 without spin, then relaxed each glass's atoms and volume at 0 K. Springs kept the hot anions from pairing. So fast a quench leaves more disorder than a real glass has, and the composition may really crystallise or unmix.", "cell": "Number 3 of 6. One cell's values scatter about the glass's.", "atoms_in_the_cell": {"In": 14, "O": 57, "Sn": 10, "Zn": 16}, "structure": {"method": "A learned potential's quench, last relaxed in r²SCAN+rVV10 by our DFT code.", "cubic_cell_side_angstrom": 10.724, "positions_angstrom": {"In": [[0.06, 5.11, 0.26], [9.01, 9.91, 8.18], [8.92, 2.51, 2.46], [3.16, 6.82, 10.41], [7.57, 4.72, 10.4], [0.88, 2.28, 5.4], [9.93, 2.1, 9.92], [1.37, 10.65, 8.45], [3.44, 4.62, 2.45], [5.75, 1.67, 1.43], [2.81, 5.22, 6.03], [3.39, 1.03, 3.63], [8.63, 7.16, 2.36], [2.07, 2.18, 0.93]], "O": [[3.33, 0.68, 8.8], [4.48, 1.94, 5.19], [7.64, 0.47, 1.85], [2.36, 0.12, 1.59], [10.21, 3.42, 6.46], [3.56, 5.45, 8.67], [5.86, 0.12, 10.26], [1.14, 6.78, 10.12], [6.96, 0.32, 4.76], [7.97, 6.05, 4.12], [4.68, 7.93, 9.36], [8.74, 5.91, 6.85], [10.2, 0.96, 7.91], [3.63, 7.36, 6.1], [4.66, 10.21, 6.85], [9.59, 9.14, 0.83], [10.7, 8.91, 8.71], [8.61, 8.88, 3.61], [5.07, 5.3, 6.25], [1.74, 2.21, 3.62], [3.96, 2.56, 2.06], [0.71, 8.72, 5.88], [7.49, 3.2, 5.81], [0.75, 0.63, 10.3], [6.49, 7.79, 7.07], [6.84, 8.5, 1.6], [2.48, 8.9, 7.96], [7.85, 8.64, 9.37], [10.5, 1.6, 1.57], [6.45, 5.45, 8.72], [6.19, 2.98, 10.55], [3.32, 9.71, 4.19], [8.16, 2.89, 8.51], [1.52, 4.18, 1.5], [9.87, 3.72, 3.81], [5.06, 0.01, 2.53], [9.16, 6.1, 9.79], [2.85, 3.02, 9.96], [10.39, 6.23, 2.0], [7.35, 0.49, 7.42], [2.06, 0.54, 6.34], [5.06, 5.72, 3.27], [1.17, 5.74, 7.24], [2.48, 3.2, 6.79], [6.06, 8.5, 4.57], [5.34, 2.57, 7.94], [4.34, 5.31, 0.63], [6.87, 2.91, 2.92], [0.53, 9.76, 3.27], [3.76, 7.76, 1.45], [0.18, 3.85, 9.27], [8.58, 9.11, 6.23], [9.79, 0.95, 5.17], [9.06, 3.56, 0.58], [8.41, 0.62, 9.91], [7.2, 5.83, 1.41], [2.23, 5.19, 4.07]], "Sn": [[6.68, 1.59, 9.1], [10.05, 9.68, 4.81], [8.83, 1.97, 6.73], [6.78, 9.82, 3.18], [4.93, 6.68, 7.8], [2.7, 9.23, 5.97], [0.35, 10.44, 1.45], [7.62, 9.81, 0.25], [3.78, 1.58, 7.04], [6.47, 9.7, 6.21]], "Zn": [[5.0, 6.87, 4.75], [6.78, 4.84, 3.12], [6.39, 4.13, 7.16], [2.0, 4.05, 8.57], [6.29, 2.17, 4.67], [1.04, 7.52, 7.84], [7.91, 6.88, 8.42], [10.16, 4.96, 7.78], [4.3, 9.75, 8.93], [3.46, 9.35, 2.27], [0.55, 4.85, 3.17], [4.48, 3.97, 9.93], [5.46, 6.82, 1.51], [7.94, 7.25, 5.63], [10.18, 7.8, 10.24], [8.92, 4.64, 5.23]]}}, "density": {"method": "The volume that VASP's r²SCAN+rVV10 gave after the learned potential's quench.", "known_error": "It was 4% from the measured density (root mean square) in 45 oxide glasses and dense films.", "g_per_cm3": 6.4}, "thermal_conductivity": {"method": "Calculated by the harmonic theory of Allen and Feldman, in r²SCAN+rVV10 without spin, by our plane-wave PAW DFT code. That relaxed the cell's atoms again at its volume, to 0.003 eV/Å, and found its force constants by perturbation theory, at 500 eV and Γ. They were interpolated to 4×4×4 wavevectors, with the long-ranged forces of the Born charges. A mode's diffusivity sums its couplings to the others by the heat flux, and we gave that sum's delta function a Gaussian's standard deviation of 1 meV, which is four spacings of the lower half of the modes. The modes have Bose–Einstein statistics, and the structure is frozen at every temperature. Anharmonicity, the long free paths of sound waves, any electrons' heat and a film's interfaces are left out.", "known_error": "It usually reads low, and it failed its check on films. For about 55 bulk oxide glasses at room temperature, it gave a median 0.8 of the measured value, and 0.65 to 1.1 for eight in ten. About a quarter of those were measured as diffusivities, which we multiplied by our own heat capacities. For 19 oxide and nitride films the median was 0.8 too, but that range was 0.5 to 1.6, and it predicted the changes between one laboratory's films no better than assuming none. In–Zn and In–Ga–Zn oxides read 0.45 to 0.75, and no oxide of Hf or Zr could be checked. Other temperatures are nearly unchecked, and the cold values can be much lower still, as Si₃N₄'s was at 100 K.", "cautions": ["Some of these results are doubtful; see the notes after them."], "at_300_k_w_per_m_k": 0.796, "along_x_y_and_z_at_300_k_w_per_m_k": [0.832, 0.762, 0.794], "by_temperature_w_per_m_k": {"100 K": 0.453, "150 K": 0.592, "200 K": 0.687, "250 K": 0.751, "300 K": 0.796, "400 K": 0.849, "500 K": 0.878, "600 K": 0.894}, "notes_on_the_results": {"cautions": ["In this cell, some interpolated modes away from Γ are imaginary, and are left out."]}}, "dielectric_response": {"method": "Perturbation theory in r²SCAN+rVV10 by our DFT code, on a shifted 2×2×2 mesh, with the ions' part from the harmonic modes at Γ. One soft mode can dominate that part in a cell.", "known_error": "These weren't themselves checked against measurements. In 356 oxide cells both constants were a median 2% above those of a method in VASP, whose static constant erred by about 25% against measured oxides. That one was 1.6 to 1.8 times too high for five of nine films with much La or Zr, and only 0.4 to 0.6 of the four highest measured constants, those of Nb₂O₅, SrTa₂O₆, LaLuO₃ and a bismuth borate.", "electronic_dielectric_constant": 4.38, "static_dielectric_constant": 20.3, "mean_born_charges_e": {"In": 3.25, "O": -2.1, "Sn": 3.93, "Zn": 2.19}}, "run_times": ["r²SCAN+rVV10 relaxation, perturbation theory with a field and Allen–Feldman sums in our DFT code (97 atoms): 643 s on 16 vCPUs (AMD EPYC)."]}